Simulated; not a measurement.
{"formula": "NbTcS4", "space_group": "Pm", "property": "spin–orbit splittings at the band edges", "method": {"name": "r²SCAN with spin–orbit coupling", "program": "dft", "known_error": "In our tests on 11 semiconductors with no atom heavier than tellurium, r²SCAN's split-off energies were typically 5% under the measured ones (in Carrier and Wei, arXiv:cond-mat/0403409), while its gaps are usually too narrow, and its spin splittings have had only one test against measurement (Sakano et al., arXiv:1205.3005)."}, "notes": ["The bands, and so the gap, were made self-consistent with spin–orbit coupling, with no atom moved.", "Coordinates of k are in the reciprocal axes of the conventional cell."], "caution": "Some of these results are doubtful; see the notes after them.", "structure": {"cell": {"a": 5.549, "b": 3.209, "c": 6.458, "beta": 107.12}, "sites": [["Nb", "1a", 0, 0, 0], ["Tc", "1b", 0.502, 0.5, 0.0002], ["S", "1a", 0.255, 0, 0.7515], ["S", "1a", 0.4249, 0, 0.2482], ["S", "1b", 0.7364, 0.5, 0.744], ["S", "1b", 0.9122, 0.5, 0.257]], "relaxed_in": "r²SCAN+rVV10", "starting_structure": "a guess, made by putting other elements into another crystal's structure, and relaxing or resizing it with learned potentials"}, "values": {"r²SCAN_gap_without_the_coupling_eV": 0.45, "r²SCAN_gap_with_the_coupling_eV": 0.44, "valence_top_at": "zone-boundary point k = (0, 0, 0.5)", "conduction_bottom_at": "near k = (0, 0.43, 0)", "valence_spin_splitting_meV": 0, "valence_spin_splitting_coefficient_α_eV_Å": "under 0.05", "conduction_spin_splitting_meV": 26, "conduction_spin_splitting_coefficient_α_eV_Å": 0.09}, "ground_state": {"method": "r²SCAN+rVV10", "program": "dft", "energy_above_hull_meV_per_atom": 0, "magnetic_order": "none"}, "notes_on_the_results": {"notes": ["r²SCAN's gap with the coupling, 0.44 eV, is well under HSE06's with spin–orbit coupling, 0.93, which can make the spin splittings many times too large.", "Without the coupling, neither edge is a threefold level that lies clear of the other bands, so no split-off energy is given.", "Spins at the valence edge: the band's two branches lie within 1 meV of each other. Near the zone-boundary point k = (0, 0, 0.5) they have no splitting that is linear in k, or one with a coefficient under 0.05 eV Å. The fit gives about 0.038, which is too small to be resolved here.", "Spins at the conduction edge: the band's two branches lie 26 meV apart. The edge lies 0.140 Å⁻¹ from the zone-boundary point k = (0, 0.5, 0), where time reversal makes them meet, and 12 meV lower than the band there. Near that point they part by 2αk, with a linear coefficient α of 0.09 eV Å along [0 1 0], under 0.05 roughly along [1 0 3], and next to nothing at right angles to both. The spins keep mostly to one axis, roughly along [1 0 3]. Their component along it makes up 91% of their squared length, with each direction of k weighted by its splitting squared. Rashba's pattern makes up 21% of the spins' squared length, with the same weights.", "The remaining notes are on the crystal's structure and ground state.", "In r²SCAN+rVV10, a gap as narrow as this crystal's is often half the real one, or less."]}, "run_times": {"this_property": ["r²SCAN single point, 2 runs (6 atoms): 4 s (96 k-points) and 7 s (336 k-points) on 4 vCPUs (AMD EPYC).", "r²SCAN single point with band energies (6 atoms, 200 k-points, bands at 323 k-points): 8 s on 16 vCPUs (AMD EPYC).", "r²SCAN single point with band energies (6 atoms, 200 k-points, bands at 41 k-points): 7 s on 4 vCPUs (AMD EPYC).", "r²SCAN+SOC single point with band energies (6 atoms, 140 k-points, with a search for the band edges over many further k-points): 17 s on 16 vCPUs (AMD EPYC).", "Together these used 7.9 vCPU-minutes."]}}